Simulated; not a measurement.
{"formula": "BaCoF4", "space_group": "Cmc2_1", "property": "permittivity and refractive index", "units": {}, "notes": ["The starting structure is a measured one from the Crystallography Open Database, with 12 atoms in the primitive cell.", "The ground states with a U are in r²SCAN+U (U = 2.3 eV on Co) and PBE+U (U = 3.32 eV on Co).", "Each ground state has the lowest of a few collinear magnetic orders, which needn't be the real crystal's.", "A method without structure_from relaxed the crystal itself. Its time sums all of its runs on this crystal, with any search of magnetic orders. A method with structure_from starts from that ground state, whose runs its time leaves out, and so does one with relaxed_again_from, which then relaxes the crystal by its own method. Runs on elements and free atoms, which many crystals share, are mostly left out too. Machines differ, so like runs' times can differ severalfold. K-points are counted before symmetry."], "calculated": {"GGAs": [{"method": "PBEsol", "program": "dft", "structure_from": "PBEsol", "calculation": "the dielectric response", "magnetic_order_of_its_ground_state": "antiferromagnetic", "qualified_as": {"refractive index": "of the electrons alone, at long wavelengths", "birefringence": "of the electrons alone, at long wavelengths; in size"}, "caution": "Some of these results are doubtful; see the notes after them.", "values": {"static permittivity": 13.8, "electronic permittivity": 3.27, "refractive index": 1.81, "birefringence": 0.133}, "details": {"static permittivity": "a mean over directions, with 9.7 along a, 21.9 along b and 9.86 along c of the calculated Cmc2_1 cell", "electronic permittivity": "a mean over directions, with 3.39 along a, 2.97 along b and 3.45 along c of the calculated Cmc2_1 cell", "refractive index": "a mean over directions, with 1.84 along a, 1.72 along b and 1.86 along c of the calculated Cmc2_1 cell"}, "vCPU_hours": 37, "longest_run": "PBEsol DFPT Γ-point phonons, permittivity and Born charges with their ground state (24 atoms, 144 k-points, 288-point k-mesh for the field's response in a reduced basis, spin-polarised): 69 min on 32 vCPUs (AMD EPYC)", "notes_on_the_results": {"notes": ["In PBEsol, whose gaps are usually too narrow, the least direct gap is only 0.42 eV, so the index and the figures that follow from it may be too large."]}}, {"method": "revPBE", "program": "dft", "structure_from": "revPBE", "calculation": "the dielectric response", "magnetic_order_of_its_ground_state": "antiferromagnetic", "qualified_as": {"refractive index": "of the electrons alone, at long wavelengths", "birefringence": "of the electrons alone, at long wavelengths; in size"}, "caution": "Some of these results are doubtful; see the notes after them.", "values": {"static permittivity": 14.8, "electronic permittivity": 2.7, "refractive index": 1.64, "birefringence": 0.112}, "details": {"static permittivity": "a mean over directions, with 11.3 along a, 22.5 along b and 10.5 along c of the calculated Cmc2_1 cell", "electronic permittivity": "a mean over directions, with 2.89 along a, 2.52 along b and 2.69 along c of the calculated Cmc2_1 cell", "refractive index": "a mean over directions, with 1.7 along a, 1.59 along b and 1.64 along c of the calculated Cmc2_1 cell"}, "vCPU_hours": 11, "longest_run": "revPBE DFPT Γ-point phonons, permittivity and Born charges with their ground state (24 atoms, 60 k-points, 144-point k-mesh for the field's response in a reduced basis, spin-polarised): 43 min on 16 vCPUs (Intel Xeon)", "notes_on_the_results": {"notes": ["In revPBE, whose gaps are usually too narrow, the least direct gap is only 0.90 eV, so the index and the figures that follow from it may be too large."]}}], "functionals with a Hubbard U": [{"method": "PBE+U", "program": "dft", "structure_from": "PBE+U", "calculation": "the dielectric response", "magnetic_order_of_its_ground_state": "antiferromagnetic", "qualified_as": {"refractive index": "of the electrons alone, at long wavelengths", "birefringence": "of the electrons alone, at long wavelengths; in size"}, "values": {"static permittivity": 13.4, "electronic permittivity": 2.53, "refractive index": 1.59, "birefringence": 0.0532}, "details": {"static permittivity": "a mean over directions, with 9.46 along a, 21.2 along b and 9.46 along c of the calculated Cmc2_1 cell", "electronic permittivity": "a mean over directions, with 2.61 along a, 2.44 along b and 2.55 along c of the calculated Cmc2_1 cell", "refractive index": "a mean over directions, with 1.62 along a, 1.56 along b and 1.6 along c of the calculated Cmc2_1 cell"}, "vCPU_hours": 15, "longest_run": "PBE+U DFPT Γ-point phonons, permittivity and Born charges with their ground state (24 atoms, 24 k-points, spin-polarised): 58 min on 16 vCPUs (AMD EPYC)"}, {"method": "r²SCAN+U, with HSE06's ε∞", "program": "dft", "structure_from": "r²SCAN+U", "calculation": "the dielectric response", "magnetic_order_of_its_ground_state": "antiferromagnetic", "values": {"static permittivity": 11.2}, "details": {"static permittivity": "a mean over directions, with 8 along a, 17.3 along b and 8.28 along c of the calculated Cmc2_1 cell"}, "vCPU_hours": 96, "longest_run": "r²SCAN+U finite-difference Γ-point phonons with their ground state (24 atoms, 24 k-points, spin-polarised): 2.6 h on 16 vCPUs (AMD EPYC)", "time_is_shared_with": ["HSE06"]}], "hybrid functionals": [{"method": "HSE06", "program": "dft", "structure_from": "r²SCAN+U", "calculation": "the dielectric response", "magnetic_order_of_its_ground_state": "antiferromagnetic", "qualified_as": {"electronic permittivity": "on the structure from r²SCAN+U", "refractive index": "on the structure from r²SCAN+U, of the electrons alone, at long wavelengths", "birefringence": "on the structure from r²SCAN+U, of the electrons alone, at long wavelengths; in size"}, "values": {"electronic permittivity": 2.36, "refractive index": 1.54, "birefringence": 0.0363}, "details": {"electronic permittivity": "a mean over directions, with 2.41 along a, 2.3 along b and 2.38 along c of the calculated Cmc2_1 cell", "refractive index": "a mean over directions, with 1.55 along a, 1.52 along b and 1.54 along c of the calculated Cmc2_1 cell"}, "vCPU_hours": 11, "longest_run": "HSE06 DFPT permittivity and Born charges with their ground state (24 atoms, 8 k-points, spin-polarised): 19 min on 32 vCPUs (Intel Xeon)", "time_is_shared_with": ["r²SCAN+U, with HSE06's ε∞"]}]}, "without_a_value": [{"methods": ["the dielectric response, on HSE06", "the dielectric response, on HSE06+D3", "the dielectric response, on PBE0", "the dielectric response, on B3LYP"], "why": "It ran, and gave no value of this that we count. Its report says: This tool's values are printed only as calculated, and are too unsure to count as results. It has a soft vibration that may be polar, which may need a finer k-mesh than is used for a cell of this size."}, {"methods": ["the dielectric response, on HSEsol"], "why": "It ran, and gave no value of this that we count. Its report says: Permittivity: no result. Its electrons found their state only from a start with a U, so the response's own runs could settle in another."}, {"methods": ["the dielectric response, on r²SCANh", "the dielectric response, on r²SCAN0", "the dielectric response, on RPBE", "the dielectric response, on BLYP", "the dielectric response, on revPBE+D3", "the dielectric response, on r²SCAN", "the dielectric response, on r²SCAN+rVV10", "the dielectric response, on r²SCAN+D3", "the dielectric response, on r²SCAN+D4", "the dielectric response, on PBE", "the dielectric response, on PBE+D3"], "why": "It gave no result. The electrons settled in another state."}, {"methods": ["the dielectric response, on LDA"], "why": "It ran, and gave no value of this that we count. Its report says: This tool's values are printed only as calculated, and are too unsure to count as results. In LDA the gap is only 0.06 eV, under our limit of 0.1 eV, below which the response to a field may not be converged."}]}